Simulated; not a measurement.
{"formula": "Ba3YbRuIrO9", "space_group": "P6_3mc", "property": "electric field gradients and quadrupole couplings", "method": {"name": "r²SCAN", "program": "dft", "known_error": "These runs use the DFT code's usual PAW data, as the ground state did."}, "notes": ["The gradients are for atoms at rest. Vzz is the tensor's principal value of largest size. A coupling is the size of eQVzz/h, for the isotope's tabulated quadrupole moment Q (Stone, IAEA, INDC(NDS)-0833, 2021). A site's number counts its element's sites in the structure's order.", "Spin–orbit coupling is left out, which can move the gradients at and beside Yb and Ir. In our tests it moved some heavy elements' by next to nothing, and Bi's in Bi₂Se₃ by over half.", "The remaining notes are on the crystal's structure and ground state.", "r²SCAN binds trivalent Yb too weakly, by about 0.6 eV for each Yb atom beyond its usual error, and divalent YbCl₂ by 0.4, in our tests against measurement. It also puts Yb's filled 4f levels too high, which narrows the gap of a compound of divalent Yb or closes it.", "Beside the open 4f shell of trivalent Ce, Eu or Yb, the gap in r²SCAN usually opens at the 4f levels, and was 4 to 8 times too narrow in our tests on five oxides.", "The magnetic orders were compared without spin–orbit coupling, which is strong on Ru, and can change which is lowest.", "r²SCAN can choose the wrong magnetic order, or give one to a crystal that really has none."], "caution": "Some of these results are doubtful; see the notes after them.", "structure": {"cell": {"a": 5.864, "c": 14.446}, "sites": [["Ba", "2a", 0, 0, 0], ["Ba", "2b", "1/3", "2/3", 0.1549], ["Ba", "2b", "1/3", "2/3", 0.84], ["Yb", "2a", 0, 0, 0.2488], ["Ru", "2b", "1/3", "2/3", 0.4125], ["Ir", "2b", "1/3", "2/3", 0.5862], ["O", "6c", 0.176, 0.824, 0.3384], ["O", "6c", 0.1757, 0.8243, 0.6652], ["O", "6c", 0.4899, 0.5101, 0.4982]], "relaxed_in": "r²SCAN", "starting_structure": "a calculated one from the Alexandria database"}, "values": {"sites": {"Ba1": {"Vzz_1e21_V_per_m2": 3.69, "asymmetry": 0.06, "isotope": "137Ba", "quadrupole_coupling_size_MHz": 21.0, "highest_NQR_line_MHz": 10.5}, "Ba2": {"Vzz_1e21_V_per_m2": 4.11, "asymmetry": 0.11, "isotope": "137Ba", "quadrupole_coupling_size_MHz": 23.4, "highest_NQR_line_MHz": 11.7}, "Ba3": {"Vzz_1e21_V_per_m2": 1.13, "asymmetry": 0.39, "isotope": "137Ba", "quadrupole_coupling_size_MHz": 6.43, "highest_NQR_line_MHz": 3.29}, "Yb": {"Vzz_1e21_V_per_m2": null}, "Ru": {"Vzz_1e21_V_per_m2": 2.24, "asymmetry": 0.58, "isotope": "101Ru", "quadrupole_coupling_size_MHz": 24.9, "highest_NQR_line_MHz": 7.07}, "Ir": {"Vzz_1e21_V_per_m2": 35.8, "asymmetry": 0.17, "Vzz_axis": "along c", "isotope": "191Ir", "quadrupole_coupling_size_MHz": 707, "highest_NQR_line_MHz": 355}, "O1": {"Vzz_1e21_V_per_m2": 5.79, "asymmetry": 0.14, "isotope": "17O", "quadrupole_coupling_size_MHz": 3.58, "highest_NQR_line_MHz": 1.07}, "O2": {"Vzz_1e21_V_per_m2": 8.17, "asymmetry": 0.38, "isotope": "17O", "quadrupole_coupling_size_MHz": 5.05, "highest_NQR_line_MHz": 1.48}, "O3": {"Vzz_1e21_V_per_m2": -7.6, "asymmetry": 0.27, "isotope": "17O", "quadrupole_coupling_size_MHz": 4.7, "highest_NQR_line_MHz": 1.39}}}, "ground_state": {"method": "r²SCAN", "program": "dft", "energy_above_hull_meV_per_atom": 0, "magnetic_order": "antiferromagnetic"}, "notes_on_the_results": {"notes": ["In 10²¹ V/m², Vzz comes out as +4.03 (asymmetry 0.85) at Yb. That isn't given as a value, since the f shell may be partly filled, and this calculation can't be relied on for which of its orbitals are filled.", "By Löwdin's projections in the DFT code, Ir's d orbitals hold 6.98 electrons, and dxy + dx²−y² − (dxz + dyz)/2 − dz² is +0.49, with z along the axis of Vzz. These counts move charge from anions to cations, so they compare only between sites with like neighbours, and to about 0.03 electron. A positive imbalance makes Vzz more positive, but uneven p orbitals, which aren't counted, often outweigh it.", "The gradient at Ir is less sure than the known error says.", "The gradients are those of the magnetic state, whose order, uneven filling of the orbitals or slight distortion can give a site a gradient or an asymmetry that the structure's symmetry forbids. Where it makes a site's atoms differ, the largest is given. Vzz runs from +7.65 to +8.17 at O2. An NQR line leaves out the hyperfine field of that order, which would split it.", "The gradient at Ir or Ru depends on how its open d shell is filled, which spin–orbit coupling, left out here, can change. In our tests on four salts of Fe with nearly degenerate d orbitals, the splittings were mostly 1.6 to 3 times too large.", "Where the asymmetry is near 1, Vzz's sign and axis say little.", "The remaining notes are on the crystal's structure and ground state.", "In its magnetic order, a distortion shifts atoms by up to 0.02 Å, which is averaged out in the structure that is given.", "The ground state's band edges weren't searched for again with spin–orbit coupling, so its gap with that may be too wide."]}, "run_times": {"this_property": ["r²SCAN single point with electric field gradients (60 atoms, 200 k-points, spin-polarised): 7.8 min on 16 vCPUs (Intel Xeon).", "r²SCAN single point (60 atoms, 200 k-points, spin-polarised): 86 min on 16 vCPUs (Intel Xeon).", "Together these used 25 vCPU-hours."]}}